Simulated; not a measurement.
{"step": "Ir(MeCp)(chd)* + O* → Ir(MeCp)* + cyclo[CH(O)CHCH2CH2CHCH]*", "abbreviations": {"MeCp": "methylcyclopentadienyl, C6H7", "chd": "1,3-cyclohexadiene, C6H8"}, "face": "Ir(111)", "about": "Part of a network of reactions for the thermal atomic layer deposition of Ir on itself. The slab was cut from the crystal at rev-vdW-DF2's lattice (a = 3.859 Å), and is 11.1 Å thick, with its lowest 67% of atoms held. In rev-vdW-DF2's tests of this slab with Cl, CO and an adatom, a finer k-mesh than the energies' moved an energy of adsorption by up to 0.02 eV (1.0%), a wider cell (where the site was the same) by 0.05 eV (2.3%), and more held layers by 0.06 eV (2.9%), where the percentages are of those energies' mean size.", "method": "Plane-wave PAW DFT in our DFT code. rev-vdW-DF2 made the structures and vibrations, from starts that learned potentials proposed, and r²SCAN+rVV10, optB88-vdW and RPBE are single points on those structures. optB88-vdW is close kin to rev-vdW-DF2, so their agreement shows little, and RPBE has no dispersion, so it binds large fragments too weakly. A star marks what is adsorbed. Each fragment is alone in its cell on a clean face, where a film that grows is crowded and rough. Energies are electronic, with no zero-point energy unless they say so. The slab is Ir150, with its lowest 100 atoms held, in a cell of 1.61 nm² by 32.5 Å, with a dipole correction. Its k-mesh is 2×2 shifted for structures and 3×3 shifted for energies, which are extrapolated from a Gaussian smearing of 0.2 eV. Each energy had a search for lower electronic states. rev-vdW-DF2's also tested for a magnet, and the other methods have spin only where it found one. Wavenumbers are with the slab held still, so by the reduced mass the stretch of a bond to one of its atoms is too low, by up to about half where that atom is much the lighter. Reactants and products are each at their lowest found, and apart, from runs that aren't among those timed here. For a metal complex that any cycle doses, a whole silane, H2, O2, O3 and N2O, that is only among the forms in which it lands from the gas. Atoms count as bonded within 1.22 times the sum of their covalent radii plus 0.1 Å, and hollows of different stacking aren't told apart.", "search": "The learned potential PET-MAD began 64 scans, and refined the lowest. Another learned potential climbed from 32 copies of the lowest tops. DFT tried 4 of the lowest paths, and a lower one may exist. Moves between sites and conformers are taken to be faster than the step. One calculator jumped between all these structures, which is the likely cause of any warning on its trajectory's energy.", "known_errors": ["Against 15 barriers of small molecules on Ru, Rh, Ir and NiAl, derived from measurements (three are those of functionals that match molecular beams, one of them RPBE), the mean absolute error was 0.41 eV (46% of the mean size) in rev-vdW-DF2, 0.50 (55%) in r²SCAN+rVV10, 0.35 (39%) in optB88-vdW and 0.16 (18%) in RPBE. On average rev-vdW-DF2 put the 7 from the gas 0.56 eV (77%) too low, the 5 splittings on the surface 0.29 eV (31%) too low and the 3 recombinations 0.28 eV (22%) too high. In rev-vdW-DF2, 29 differences between them of over 0.2 eV (0.87 on average) were 58% off, and 86% had the right sign. So rev-vdW-DF2 missed our pass mark (0.2 eV and 25%, with differences under 50% off and 85% right in sign). RPBE met it. Trends between faces are barely tested. No measured case had a halogen, a precursor or a large ligand, or was on Mo or a silicide.", "In all 26 whole reactions that were checked against tabulated enthalpies (of metal halides, carbonyls and RuO₄), all four methods put the way from the gaseous precursor to the film too far uphill, by a mean 1.6 to 1.9 eV a molecule (47% to 57% of the mean size). Their spread doesn't show this error, and how it's shared among the steps is unknown.", "A random 162 steps were searched again on PET-MAD alone, about three times as hard and from another seed. In rev-vdW-DF2 its top was over 0.1 eV lower (about 14% of a typical barrier) in 24, and that much higher in 11. Only 10 of the lower ones were converged saddles that lead to the products, and those were at most 0.5 eV lower.", "As a test of the program alone, VASP made r²SCAN+rVV10 single points on the same structures for 1099 steps of smaller fragments without spin. Its barriers differed from our DFT code's by a mean 0.004 eV (0.6% of their mean size), and by at most 0.03."], "outcome": "On the lowest proposed path DFT couldn't converge this step's saddle, so the barrier is only an estimate, which may be too high or too low. The top is no stationary point: DFT relaxed it with its reacting coordinates held where PET-MAD's path was highest, and with springs on any other bond within the adsorbate that was about to part. Its distances from the slab were held too, as a first relaxation slid away from that point or was otherwise unsound. ", "reaction_energy_eV": {"rev-vdW-DF2": -2.58, "r²SCAN+rVV10": -2.83, "optB88-vdW": -2.48, "RPBE": -1.89, "range": "0.94 eV, 38% of their mean size (0.35 eV without RPBE)", "signs": "agree"}, "in_rev-vdW-DF2": {"apart": {"Ir(MeCp)(chd)*": "C to 1 Ir", "O*": "O to 3 Ir", "Ir(MeCp)*": "Ir to 3 Ir", "cyclo[CH(O)CHCH2CH2CHCH]*": "O to 1 Ir; C to 1 Ir (×3)"}, "at_the_top": {"bonds_to_the_slab_Å": {"C15–Ir(s)": [2.12], "O29–Ir(s)": [2.04, 2.05, 2.08]}, "own_bonds_Å": {"Ir1–C6": 2.17, "C2–C6": 1.49, "Ir1–C7": 2.26, "C6–C7": 1.46, "Ir1–C9": 2.26, "C7–C9": 1.4, "Ir1–C11": 2.16, "C9–C11": 1.46, "Ir1–C13": 2.17, "C6–C13": 1.44, "C11–C13": 1.44, "Ir1–C15": 2.13, "Ir1–H16": 1.82, "C15–H16": 1.27, "C15–C17": 1.47, "C17–C19": 1.37, "C19–C21": 1.49, "C21–C24": 1.53, "Ir1–C27": 2.06, "C15–C27": 1.48, "C24–C27": 1.51}, "bader_charge_e": -0.33, "bader_charges_e": {"Ir1": 0.52, "C2": 0.05, "C6": -0.07, "C7": -0.09, "C9": -0.06, "C11": -0.08, "C13": -0.09, "C15": -0.23, "C17": -0.05, "C19": -0.02, "C21": 0.04, "C24": 0.04, "C27": -0.13, "O29": -0.8}, "work_function_eV": {"clean": 5.75, "with_it": 3.89}, "d_band_centre_of_the_bonded_atoms_when_clean_eV": -2.13, "largest_move_of_a_slab_atom_Å": 0.1}}, "notes": ["Ir(MeCp)(chd)* is taken as it lands from the gas, with no full bond from its Ir to the slab. A form with one may be much lower, and may be the one in which it lands on another face.", "Whatever has over nine atoms other than H is in a wider cell than the rest. Each energy is taken against its own cell's clean slab."], "run_times": ["a search for a fragment's poses with the learned potential PET-MAD (178 atoms): 1,003 s on 16 vCPUs (AMD EPYC).", "a search for a step's saddles with the learned potential PET-MAD (179 atoms): 9,565 s on 16 vCPUs (AMD EPYC).", "rev-vdW-DF2 search for a saddle and its ends in our DFT code, with the learned potential PET-MAD choosing the steps (179 atoms): 21,076 s on 16 vCPUs (AMD EPYC).", "rev-vdW-DF2 relaxation of a slab in our DFT code (150 atoms): 177 s on 16 vCPUs (AMD EPYC).", "a run of our DFT code that needed more memory, 2 runs (150 to 179 atoms): 257 to 461 s each on 16 vCPUs (AMD EPYC).", "rev-vdW-DF2 single point on a slab in our DFT code, with a search for lower electronic states, 2 runs (150 to 179 atoms): 979 to 1,280 s each on 32 vCPUs (AMD EPYC).", "r²SCAN+rVV10 single point on a slab in our DFT code, with a search for lower electronic states, 2 runs (150 to 179 atoms): 796 to 1,255 s each on 16 vCPUs (AMD EPYC).", "optB88-vdW single point on a slab in our DFT code, with a search for lower electronic states, 2 runs (150 to 179 atoms): 234 to 436 s each on 16 vCPUs (AMD EPYC).", "RPBE single point on a slab in our DFT code, with a search for lower electronic states, 2 runs (150 to 179 atoms): 158 to 313 s each on 16 vCPUs (AMD EPYC).", "rev-vdW-DF2 single point on a slab in our DFT code, with a search for lower electronic states (150 atoms): 92 s on 16 vCPUs (AMD EPYC).", "searches for saddles and their ends with a learned potential, and not DFT (179 atoms): 25 s on one shared H100.", "rev-vdW-DF2 relaxation of a held top in our DFT code, with the learned potential PET-MAD choosing the steps (179 atoms): 613 s on 16 vCPUs (AMD EPYC).", "rev-vdW-DF2 force constants of an adsorbate by finite differences in our DFT code, 5 runs (179 atoms): 2,699 to 3,663 s each on 16 vCPUs (AMD EPYC)."]}